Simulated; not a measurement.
{"formula": "Cu2GeS3", "space_group": "Cc", "property": "a calculation that gave no result", "of": "the paramagnet's gap, local moments and mass enhancement, from its d electrons' repulsion", "method": {"name": "DFT+DMFT, starting from the crystal as relaxed in r²SCAN", "program": "Quantum ESPRESSO 7.5", "settings": {"double_counting": "fixed", "kelvin": 600, "anion_u": true}, "in_general": "Dynamical mean-field theory solves open d shells' density–density repulsion by quantum Monte Carlo, without magnetic order, spin–orbit coupling or correlations between atoms. It starts from DFT, with a fixed U lowering anions' p levels. U is from linear response (±0.5 eV), and J 70% of the atom's. Gaps are mostly within 1 eV of measurement (Fe₂O₃'s is nearly doubled), γ within about threefold. Some Mott insulators stay metallic. Its bands are r²SCAN's, or PBEsol's if that loop fails, lets a d count run away or loses a high spin. In our tests its gaps on r²SCAN's and PBEsol's bands differed by up to about 0.8 eV, either way. On r²SCAN's its γ was lower in 9 of 10 metals, typically by 15%, and so further below measurement in 8. On r²SCAN's bands over a third of the high-spin oxides of Mn, Fe and Co didn't settle, and so got no values. On PBEsol's, the fluoride MnF₂'s gap is 2 to 4 eV too narrow. Quantum ESPRESSO gives the bands and U. TRIQS gives the orbitals and lattice sums, and w2dynamics the Monte Carlo, which TRIQS repeats. Our own scripts run the loop, fit the self-energy, and derive gaps, masses and γ."}, "notes": ["Its times may leave out other runs that it had begun."], "structure": {"cell": {"a": 6.423, "b": 11.211, "c": 6.443, "beta": 109.05}, "sites": [["Cu", "4a", 0, 0.0848, 0], ["Cu", "4a", 0.0043, 0.2521, 0.4993], ["Ge", "4a", 0.02, 0.4126, 0.0186], ["S", "4a", 0.3796, 0.0824, 0.1328], ["S", "4a", 0.3807, 0.2471, 0.6259], ["S", "4a", 0.384, 0.4155, 0.1243]], "relaxed_in": "r²SCAN", "starting_structure": "a calculated one from the Materials Project"}, "notes_on_the_results": {"notes": ["In PBEsol without spin, the d shells of Cu1 and Cu2 have under 0.25 states in the nearest 1.5 eV of the filled bands or of the empty ones. That is this method's cut-off, so it finds no open shell to correlate."]}, "run_times": {"this_calculation": ["Quantum ESPRESSO, PBEsol ground state with its orbital projections (12 atoms): 26 s on 16 vCPUs (AMD EPYC)."]}}